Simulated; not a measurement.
{"formula": "Cs2RbGe2Br7", "space_group": "C2/m", "property": "point defect", "of": {"defect": "Rb vacancy"}, "method": {"name": "HSE06 supercell at one k-point, with the atoms held where r²SCAN+rVV10 left them after a search in PBEsol, and corrected for its size", "program": "VASP 6.6.1, with our DFT code for the band gap and the permittivities, and pydefect 0.10.1 for the correction"}, "notes": ["Charges from +1 to −1 were calculated, in a supercell of 48 atoms whose images lie 11.0 Å apart. There, at one mean-value k-point, away from Γ, VASP relaxed six defect structures with PBEsol, and then, with r²SCAN+rVV10, the best at each charge that the defect held. A relaxation stops, often at its first step in the second functional, once it is predicted to gain under 4 meV more in the first or 8 meV in the second, and that gain is counted. One that runs out of steps may have up to 50 meV left. The size correction (after Kumagai and Oba) uses a static permittivity of 19 to 29 by axis.", "A shallow level's depth isn't the hybrid's own, since the model takes its mass and permittivity from the study in r²SCAN.", "The remaining notes are on the crystal's structure and ground state.", "The gap of a halide in r²SCAN+rVV10 is typically 25 to 35% too narrow, by our tests."], "caution": "Some of these results are doubtful; see the notes after them.", "values": {"host_band_gap_eV": 1.77, "stable_charges": [0, -1], "transition_levels": [{"charges": "0/-1", "above_valence_band_eV": 0.0, "below_conduction_band_eV": 1.77, "kind": "shallow acceptor"}]}, "structure": {"cell": {"a": 7.816, "b": 7.761, "c": 14.751, "beta": 104.49}, "sites": [["Cs", "4i", 0.179, 0, 0.3608], ["Rb", "2a", 0, 0, 0], ["Ge", "4i", 0.388, 0, 0.8049], ["Br", "2b", 0, 0.5, 0], ["Br", "4i", 0.3012, 0, 0.611], ["Br", "8j", 0.1673, 0.2425, 0.8144]], "relaxed_in": "r²SCAN+rVV10", "starting_structure": "a calculated one from the Alexandria database"}, "ground_state": {"method": "r²SCAN+rVV10", "program": "our DFT code", "energy_above_hull_meV_per_atom": 22, "magnetic_order": "none"}, "notes_on_the_results": {"notes": ["VASP then ran HSE06 on two of the defect's structures and on the perfect cell, with the atoms held. Those are the states that were stable in r²SCAN or might become so, and the hybrid hasn't tested any other charge. The valence-band top is the perfect cell's highest level, moved by r²SCAN's step from its k-point to the true top, and the gap of 1.8 eV is HSE06's by our DFT code.", "As the Fermi level rises through the gap, the defect's charge goes from 0 to −1. (0/−1) is shallow: no deeper state of its hole was found, and a hydrogen-like model with a calculated band mass of 0.23 free-electron masses binds it by under 0.01 eV. No positive state was found to be stable in the gap.", "Counting from the valence-band top, the study from r²SCAN+rVV10's energies, in the same gap, has (0/−1) shallow, under 0.01 eV from the valence-band top by a hydrogen-like model.", "At a charge of −1, its 12 nearest Br (at first 3.81 to 3.91 Å away) move about 0.1 Å outwards.", "In HSE06 some of the charge is in a band at a charge of 0, so that state is left out.", "These further numbers aren't settled. A state at a charge of 0 isn't counted, since some of the charge is in a band. If it is counted, then by HSE06's own states, at 0 and −1, (0/−1) lies 0.46 eV inside the valence band. The energy of so spread a hole depends on the cell. At its one k-point, the perfect crystal's highest filled level lies 0.61 eV below the valence-band top, and the hole gains up to 0.08 eV by exchange with itself."], "on_the_method": {"known_error": "This sort of defect wasn't checked systematically, but donors' levels deeper than 0.1 eV were 0.3 eV from measured ones on average, and anion vacancies' 0.5 eV."}}, "run_times": {"this_property": ["Our DFT code, r²SCAN single point, 2 runs (12 atoms): 13 s (24 k-points) and 27 s (96 k-points) on 4 vCPUs (Intel Xeon).", "Our DFT code, r²SCAN single point with band energies (12 atoms, 24 k-points, bands at 78 k-points): 15 s on 16 vCPUs (Intel Xeon).", "Our DFT code, r²SCAN single point with band energies, 3 runs (12 atoms): from 19 s (48 k-points, bands at 4 k-points) to 24 s (24 k-points, bands at 30 k-points) on 4 vCPUs (Intel Xeon), summing to 66 s.", "Our DFT code, HSE06 single point (12 atoms, 48 k-points): 2.2 min on 32 vCPUs (Intel Xeon).", "Our DFT code, r²SCAN DFPT Γ-point phonons, permittivity and Born charges with their ground state (12 atoms, 72 k-points, 432-point k-mesh for the density and further k-points of its own for the field's response): 6.2 min on 16 vCPUs (Intel Xeon).", "Our DFT code, r²SCAN DFPT Γ-point phonons with their ground state (12 atoms, 243 k-points): 2.9 min on 16 vCPUs (Intel Xeon).", "pydefect, finite-size charge corrections, 9 runs: 2 to 3 s each on 4 vCPUs (AMD EPYC), summing to 20 s.", "Its runs, timed or not, include those on the perfect crystal, and the semilocal search for the defect's structures."]}}